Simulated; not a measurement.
{"material": "LuPtIn", "space_group": "P-62m (189)", "method": "Plane-wave PAW DFT in our DFT code, on a perfect, fully ordered crystal, which may really be disordered, or stable only at another pressure or temperature. The main method, r²SCAN, relaxed it at 0 K within its space group, and searched its primitive cell for a lower electronic or magnetic state. Its Fermi surface is in r²SCAN, PBEsol, LAK (the meta-GGA of Lebeda, Aschebrock and Kümmel), HSE06 and r²SCAN with spin–orbit coupling, all from that structure and any moments, with no further search. Spin–orbit coupling is left out unless it's named. The interpolated bands were cut into sheets at a row of energies, for a thermal mean at 295 K, and Chambers's formula was summed over the electrons' semiclassical orbits on them, without magnetic breakdown. Except in any section on phonons, the scattering isn't calculated. Every state is assumed to have either the same mean free path λ or the same relaxation time, whose size then cancels from the weak-field Hall coefficient. In r²SCAN, PBEsol, LAK, HSE06 and r²SCAN with spin–orbit coupling the sheets are the program's coarser ones, since the run with the usual ones failed. The Hall tensors for assumed scattering in r²SCAN, PBEsol, LAK, HSE06 and r²SCAN with spin–orbit coupling, at 295 K, and any bands' parts of them, come instead from further runs, in which our own code summed the weak-field limit of Chambers's formula over the sheets' triangles, with no orbits. Those sheets were cut at the usual accuracy, though in r²SCAN, PBEsol and r²SCAN with spin–orbit coupling without the program's optional refinement.", "definitions": "The Hall tensor R is that of E = (R B) × J, and is negative for electrons. Its mean is a third of its trace. The Hall density is 1/|eR|, from that mean, and counts the carriers only for a single round pocket. ρλ is the resistivity times an equal path, and its mean is that of the mean conductivity. The Hall mobility is the size of the mean R over the mean resistivity, so in an anisotropic metal it mixes directions. It's left out where the anisotropy is extreme, or puts it above the mobility for every choice of axes. The ballistic conductance is per area of the named plane. x lies along a, y in the plane of a and b, and z at right angles to both.", "tests": "Our tests, as shares of a Hall tensor's largest component (or of 0.5e-10 m³/C, if that is more), for assumed scattering: in the main method, finer meshes and sheets moved about 4,000 metals' tensors at 0 K by a median 0.3%, about one in 100 by over 10%, and the worst by 56%. Our own sum over the triangles stands in for the orbits where the usual sheets failed, where ρλ differs over tenfold between directions, or where the tensors at 0 and 295 K lie very far apart. In PBEsol, VASP with BoltzTraP2 repeated 131 cells of up to 8 atoms within a median 2.5% for equal paths and 5% for equal times, though a tenth were over about 20% off, and the worst 73%. The finer settings moved the mean transverse magnetoresistance at 100 T nm by a median 0.3% of itself and up to 20%, where it's over 0.001%. HSE06's k-mesh is twice as coarse as the others', and neither it nor the phonons' meshes were tested.", "lab_check": "Our Hall coefficients missed their lab check, which was fixed beforehand for equal paths. In 15 nonmagnetic compounds at room temperature, two of them silicides and none an aluminide, the main method's differed from the measured ones by a median 59%, with one sign wrong, and 5 of 14 elements' signs were wrong too. For equal times the compounds' differed by 57%, with no sign wrong. With the phonons' own scattering they differed by 39%, with no sign wrong, in the 14 that gave a value. Most of the measurements are of films or were read off figures, and three doubtful ones were left out. Other studies of three of our worst misses, which we looked for only afterwards, differ from those used by up to tenfold and lie nearer to ours, so these figures may overstate our errors up to twofold.", "series": ["Crystals in P-62m with 3 In, 1+2 Pt and 3 X in the primitive cell: Hall coefficients", "Crystals in P-62m with 3 In, 3 Lu and 1+2 X in the primitive cell: Hall coefficients"], "doubts": ["Some of these results are doubtful; see the notes after them."], "with_the_phonons'_scattering": "Its phonons weren't calculated, so its stability is unchecked too.", "Hall_coefficient_at_295_K_for_assumed_scattering_1e-10_m3_C": {"r²SCAN": {"equal_mean_free_paths": {"field along a": 1.47, "field along c": 8.26, "mean": 3.73}, "equal_relaxation_times": {"field along a": 2.7, "field along c": 16.3, "mean": 7.23}}, "PBEsol": {"equal_mean_free_paths": {"field along a": 1.89, "field along c": 10.6, "mean": 4.78}, "equal_relaxation_times": {"field along a": 3.07, "field along c": 18.2, "mean": 8.12}}, "LAK": {"equal_mean_free_paths": {"field along a": 1.51, "field along c": 6.46, "mean": 3.16}, "equal_relaxation_times": {"field along a": 2.6, "field along c": 14.8, "mean": 6.65}}, "HSE06": {"equal_mean_free_paths": {"field along a": 1.13, "field along c": 3.89, "mean": 2.05}, "equal_relaxation_times": {"field along a": 2.26, "field along c": 11.8, "mean": 5.42}}, "r²SCAN with spin–orbit coupling": {"equal_mean_free_paths": {"field along a": 1.8, "field along c": 5.69, "mean": 3.1}, "equal_relaxation_times": {"field along a": 3.15, "field along c": 18.8, "mean": 8.36}}}, "its_mean_for_equal_paths": {"sign": "All 5 methods with a value have it positive, though they share that assumption.", "range_across_methods_1e-10_m3_C": 2.73, "as_percent_of_their_mean_size": 81.0}, "from_that_mean": {"r²SCAN": {"sign": "as of holes", "Hall_density_1e22_per_cm3": 1.67, "Hall_density_per_atom": 0.347, "Hall_mobility_for_each_nm_of_path_cm2_V_s": 2.51}, "PBEsol": {"sign": "as of holes", "Hall_density_1e22_per_cm3": 1.31, "Hall_density_per_atom": 0.271, "Hall_mobility_for_each_nm_of_path_cm2_V_s": 3.15}, "LAK": {"sign": "as of holes", "Hall_density_1e22_per_cm3": 1.97, "Hall_density_per_atom": 0.41, "Hall_mobility_for_each_nm_of_path_cm2_V_s": 2.14}, "HSE06": {"sign": "as of holes", "Hall_density_1e22_per_cm3": 3.04, "Hall_density_per_atom": 0.632, "Hall_mobility_for_each_nm_of_path_cm2_V_s": 1.38}, "r²SCAN with spin–orbit coupling": {"sign": "as of holes", "Hall_density_1e22_per_cm3": 2.01, "Hall_density_per_atom": 0.418, "Hall_mobility_for_each_nm_of_path_cm2_V_s": 1.78}}, "by_band_in_r²SCAN_for_equal_paths": {"about": "The bands near the Fermi level, upwards in energy, but for those with next to no part. Two that a screw axis sticks together on a face of the zone count as one.", "bands": [{"percent_of_the_conductivity": 0.6, "part_of_the_mean_Hall_coefficient_1e-10_m3_C": 0.891}, {"percent_of_the_conductivity": 19.1, "part_of_the_mean_Hall_coefficient_1e-10_m3_C": 3.39}, {"percent_of_the_conductivity": 25.0, "part_of_the_mean_Hall_coefficient_1e-10_m3_C": -1.13}, {"percent_of_the_conductivity": 34.4, "part_of_the_mean_Hall_coefficient_1e-10_m3_C": 1.37}, {"percent_of_the_conductivity": 16.1, "part_of_the_mean_Hall_coefficient_1e-10_m3_C": 0.06}, {"percent_of_the_conductivity": 4.8, "part_of_the_mean_Hall_coefficient_1e-10_m3_C": -0.847}]}, "magnetoresistance": {"about": "The rise of the resistivity in a field, in % and to no finer than 0.001, for equal paths. It depends only on the field times the path. A mean is over fields and currents along x, y and z. These values have no lab check.", "transverse_mean": {"r²SCAN": {"100 T nm": 3.1, "1000 T nm": 52.0}, "PBEsol": {"100 T nm": 3.1, "1000 T nm": 54.0}, "LAK": {"100 T nm": 3.1, "1000 T nm": 52.0}, "HSE06": {"100 T nm": 3.0, "1000 T nm": 54.0}, "r²SCAN with spin–orbit coupling": {"100 T nm": 2.6, "1000 T nm": 50.0}}, "longitudinal_mean": {"r²SCAN": {"100 T nm": 1.1, "1000 T nm": 17.0}, "PBEsol": {"100 T nm": 1.2, "1000 T nm": 19.0}, "LAK": {"100 T nm": 1.1, "1000 T nm": 18.0}, "HSE06": {"100 T nm": 0.97, "1000 T nm": 17.0}, "r²SCAN with spin–orbit coupling": {"100 T nm": 0.85, "1000 T nm": 16.0}}, "in_r²SCAN_at_100_T_nm": {"field along x": {"current along x": 1.6, "current along y": 3.5, "current along z": 1.2}, "field along y": {"current along x": 3.5, "current along y": 1.5, "current along z": 1.2}, "field along z": {"current along x": 4.6, "current along y": 4.6, "current along z": 0.18}}}, "Fermi_surface": {"r²SCAN": {"rho_lambda_1e-16_ohm_m2": {"along a": 21.5, "along c": 9.2, "mean": 14.9}, "mean_speed_1e5_m_s": 5.23, "ballistic_conductance_1e15_S_m2": {"(0001)": 0.634, "(10-10)": 0.368, "(11-20)": 0.376, "(10-11)": 0.622}}, "PBEsol": {"rho_lambda_1e-16_ohm_m2": {"along a": 22.2, "along c": 9.32, "mean": 15.2}, "mean_speed_1e5_m_s": 4.98, "ballistic_conductance_1e15_S_m2": {"(0001)": 0.626, "(10-10)": 0.358, "(11-20)": 0.365, "(10-11)": 0.612}}, "LAK": {"rho_lambda_1e-16_ohm_m2": {"along a": 21.5, "along c": 9.12, "mean": 14.8}, "mean_speed_1e5_m_s": 5.38, "ballistic_conductance_1e15_S_m2": {"(0001)": 0.641, "(10-10)": 0.371, "(11-20)": 0.379, "(10-11)": 0.627}}, "HSE06": {"rho_lambda_1e-16_ohm_m2": {"along a": 22.3, "along c": 8.96, "mean": 14.9}, "mean_speed_1e5_m_s": 6.07, "ballistic_conductance_1e15_S_m2": {"(0001)": 0.647, "(10-10)": 0.36, "(11-20)": 0.368, "(10-11)": 0.63}}, "r²SCAN with spin–orbit coupling": {"rho_lambda_1e-16_ohm_m2": {"along a": 26.0, "along c": 10.5, "mean": 17.4}, "mean_speed_1e5_m_s": 4.83, "ballistic_conductance_1e15_S_m2": {"(0001)": 0.553, "(10-10)": 0.304, "(11-20)": 0.31, "(10-11)": 0.538}}}, "at_0_K": {"Hall_coefficient_1e-10_m3_C": {"r²SCAN": {"equal_mean_free_paths": {"field along a": 0.991, "field along c": 8.09, "mean": 3.36}, "equal_relaxation_times": {"field along a": 2.72, "field along c": 17.2, "mean": 7.56}}}, "largest_change_of_a_component_with_finer_meshes_and_sheets_in_r²SCAN": {"equal_mean_free_paths": {"1e-10_m3_C": 0.098, "percent_of_the_largest_component": 1.2}, "equal_relaxation_times": {"1e-10_m3_C": 0.009, "percent_of_the_largest_component": 0.1}}}, "copper_calculated_likewise": {"Hall_coefficient_at_295_K_1e-10_m3_C": {"with_the_phonons'_scattering": {"r²SCAN": -0.399, "PBEsol": -0.389, "RPBE": -0.477}, "equal_mean_free_paths": {"r²SCAN": -0.357, "PBEsol": -0.358, "LAK": -0.35, "HSE06": -0.375}, "equal_relaxation_times": {"r²SCAN": -0.452, "PBEsol": -0.453, "LAK": -0.444, "HSE06": -0.472}}, "transverse_magnetoresistance_at_100_T_nm_percent": {"r²SCAN": 0.027, "PBEsol": 0.027, "LAK": 0.027, "HSE06": 0.028}}, "structure_in_r²SCAN": {"conventional_cell": {"lengths_A": [7.5779, 7.5779, 3.7579], "angles_deg": [90.0, 90.0, 120.0]}, "primitive_vectors_A": [[7.5779, 0.0, 0.0], [-3.7889, 6.5626, 0.0], [0.0, 0.0, 3.7579]], "fractional_sites": [["Lu", 0.4041, 0.0, 0.0], ["Lu", 0.0, 0.4041, 0.0], ["Lu", 0.5959, 0.5959, 0.0], ["Pt", 0.0, 0.0, 0.0], ["Pt", 0.3333, 0.6667, 0.5], ["Pt", 0.6667, 0.3333, 0.5], ["In", 0.7362, 0.0, 0.5], ["In", 0.0, 0.7362, 0.5], ["In", 0.2638, 0.2638, 0.5]]}, "notes_on_the_results": {"doubts": ["In HSE06 the program warned of a possible lower state, with a gap or unpaired spins, though true metals can get that warning too. None was searched for.", "In r²SCAN its ρλ differs 2.3-fold between directions, so a polycrystal's Hall coefficient can lie far from this mean."]}, "run_times": ["r²SCAN relaxation of the crystal, with a search for lower electronic states, in our DFT code (9 atoms): 443 s on 32 vCPUs (Intel Xeon).", "r²SCAN Fermi sheets at 295 K, with their orbits in a magnetic field, in our DFT code, in which at least one calculation stopped for want of memory: 109 s on 16 vCPUs (Intel Xeon).", "r²SCAN Fermi sheets at 295 K, with their orbits in a magnetic field, in our DFT code (9 atoms): 184 s on 16 vCPUs (Intel Xeon).", "r²SCAN Fermi sheets at 0 K, with their orbits in a magnetic field, in our DFT code, 2 runs (9 atoms): 36 to 224 s each on 16 vCPUs (AMD EPYC, AMD EPYC 9755).", "PBEsol Fermi sheets at 295 K, with their orbits in a magnetic field, in our DFT code, in which at least one calculation stopped for want of memory: 87 s on 16 vCPUs (AMD EPYC 9755).", "PBEsol Fermi sheets at 295 K, with their orbits in a magnetic field, in our DFT code (9 atoms): 104 s on 16 vCPUs (Intel Xeon).", "LAK Fermi sheets at 295 K, with their orbits in a magnetic field, in our DFT code, in which at least one calculation stopped for want of memory: 209 s on 16 vCPUs (Intel Xeon).", "LAK Fermi sheets at 295 K, with their orbits in a magnetic field, in our DFT code (9 atoms): 72 s on 16 vCPUs (Intel Xeon).", "HSE06 Fermi sheets at 295 K, with their orbits in a magnetic field, in our DFT code, in which at least one calculation stopped for want of memory: 313 s on 16 vCPUs (Intel Xeon).", "HSE06 Fermi sheets at 295 K, with their orbits in a magnetic field, in our DFT code (9 atoms): 90 s on 16 vCPUs (Intel Xeon).", "r²SCAN with spin–orbit coupling Fermi sheets at 295 K, with their orbits in a magnetic field, in our DFT code, in which at least one calculation stopped for want of memory: 391 s on 16 vCPUs (AMD EPYC 9755).", "r²SCAN with spin–orbit coupling Fermi sheets at 295 K, with their orbits in a magnetic field, in our DFT code (9 atoms): 166 s on 16 vCPUs (Intel Xeon).", "r²SCAN Fermi sheets at 295 K, for the sum over their triangles, in our DFT code (9 atoms): 96 s on 16 vCPUs (AMD EPYC).", "PBEsol Fermi sheets at 295 K, for the sum over their triangles, in our DFT code (9 atoms): 176 s on 16 vCPUs (Intel Xeon).", "LAK Fermi sheets at 295 K, for the sum over their triangles, in our DFT code, 2 runs (9 atoms): 91 to 500 s each on 16 vCPUs (AMD EPYC, Intel Xeon).", "HSE06 Fermi sheets at 295 K, for the sum over their triangles, in our DFT code, 2 runs (9 atoms): 165 to 849 s each on 16 vCPUs (AMD EPYC).", "r²SCAN with spin–orbit coupling Fermi sheets at 295 K, for the sum over their triangles, in our DFT code (9 atoms): 166 s on 16 vCPUs (Intel Xeon)."]}